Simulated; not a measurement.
{"formula": "Pt3AuB", "space_group": "C2/m", "property": "optical response and colour of a metal", "method": {"name": "r²SCAN", "program": "dft", "known_error": "In our tests on 21 metals, its reflectance near 633 nm missed the measured one by 4 percentage points in the median, but by 19 to 28 in copper, TiN and AuAl₂, and in an earlier test by 38 in VN."}, "notes": ["The spectrum is that of independent particles, without local fields or spin–orbit coupling. The free electrons' damping isn't calculated, but taken as 0.1 eV. The transitions between bands are smeared by 0.1 eV, and their lifetimes, which would smooth peaks and dips, are left out.", "A reflectance is a flat surface's at normal incidence, and the colour is that of its mirror reflection in daylight. They and ε are means over polarisations. The film is free-standing and has that mean ε, and the sunlight is AM1.5G. The sphere is far smaller than the wavelength, and a value for a range is a mean over photon energy.", "r²SCAN puts the filled d bands of Au too high, so any transitions from them begin too low, in a true metal by some tenths of an eV.", "The lowest plasmon is taken as the first energy at which ε₁ rises through zero with an ε₂ under 2, or under 5 if that zero is sharp. The strongest peak of energy loss can lie far higher. Over 8 eV ε₁ often grazes zero, so the plasmon can be many eV wide, and another zero could have counted. Its energy hasn't been tested against measurement."], "structure": {"cell": {"a": 9.714, "b": 5.66, "c": 5.535, "beta": 107.2}, "sites": [["Pt", "4i", 0.0447, 0, 0.268], ["Pt", "8j", 0.2059, 0.2472, 0.7311], ["Au", "4i", 0.456, 0, 0.7331], ["B", "4i", 0.1687, 0, 0.0013]], "relaxed_in": "r²SCAN", "starting_structure": "a calculated one from the Alexandria database"}, "values": {"unscreened_plasma_energy_of_free_electrons_eV": 5.87, "least_unscreened_plasma_energy_over_polarisations_eV": 5.17, "polarisation_of_plasmon_and_onset": "in the direction in which the crystal conducts best", "lowest_plasmon_eV": 23.05, "interband_onset_eV": null, "reflectance_percent": {"450 nm": 45, "550 nm": 59, "633 nm": 64, "650 nm": 65}, "permittivity_at_633_nm": {"ε1": -8.8, "ε2": 16}, "interband_ε2": {"0.5 eV": 79, "0.75 eV": 50, "1 eV": 41, "1.25 eV": 26, "1.5 eV": 20, "2 eV": 15, "3 eV": 11, "5 eV": 7.6}, "plasmonic_quality_−ε1/ε2_at_633_nm": 0.55, "colour_CIELAB": {"L*": 81, "a*": 1, "b*": 13, "C*": 13}, "sunlight_absorbed_by_an_opaque_piece_percent": 34, "daylight_through_a_10_nm_film_percent": 31, "width_of_hyperbolic_range_eV": 0.0, "absorption_of_a_small_sphere_in_water_um2_per_um3": {"400 to 700 nm": 21, "700 to 1350 nm": 4.2}, "mean_interband_ε2_from_800_to_2500_nm": 40}, "ground_state": {"method": "r²SCAN", "program": "dft", "energy_above_hull_meV_per_atom": 0, "magnetic_order": "none"}, "notes_on_the_results": {"notes": ["The free electrons' plasma energy is 5.87 eV (6.5 nearly perpendicular to the bc plane, 5.9 along b and 5.2 at 3° from c). The plasmon is given for light polarised in the direction in which the crystal conducts best. That polarisation's ε₁ first rises through zero at 2.92 eV, but with an ε₂ of 9.6 that is too damped to count as a plasmon. The lowest zero that is sharp, or has little loss, is the plasmon at 23.05 eV.", "For light polarised in the direction in which the crystal conducts best, the ε₂ of the transitions between bands is already over 1 at 0.3 eV, the lowest energy that is looked at, so no onset is given. A clear window, in which it stays under 1 just above the plasmon, is looked for only where the plasmon lies under 5 eV.", "At 633 nm, depending on the polarisation, the reflectance runs from 63 to 65%, a contrast of 3 points by the unrounded values.", "The absorption of a small sphere of it in water has no strong, clear peak between 0.5 and 5 eV, but rises to 56 μm² per μm³ by 5 eV. The sphere's plasmon needs ε₁ near −3.5 and a small ε₂.", "From 2.80 eV to 4.36 eV, ε₁ is negative for one polarisation and positive for another, and that is the widest of several such stretches. But to count as hyperbolic it has to be larger in size than ε₂ in both, and no such range is 0.05 eV wide. Within that stretch it comes nearest at 4.06 eV, where ε is −0.91 + 6.8i nearly perpendicular to the ab plane and 1.2 + 9.0i at 5° from a."]}, "run_times": {"this_property": ["r²SCAN single point with independent-particle optics (10 atoms, 432 k-points, 153 bands, k·p interpolation between the k-points): 80 s on 16 vCPUs (AMD EPYC)."]}}